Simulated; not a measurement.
{"formula": "LaAgSn", "space_group": "P6_3mc", "property": "plasma frequency and Fermi velocity", "method": {"name": "r²SCAN", "program": "The DFT code and BoltzTraP2 26.3.1", "known_error": "In our tests on 28 metals, its plasma frequencies missed the measured ones by 13% in the median and were mostly too high, most of all in the magnets Fe and FeSn, at 1.7 and 2.6 times the measured."}, "notes": ["BoltzTraP2 interpolated the bands from 280 irreducible k-points. The sums over the Fermi surface are at 300 K, without spin–orbit coupling. The plasma frequency is Drude's, unscreened. All electrons are taken to have one mean free path λ, which isn't calculated. Correlations that make electrons heavier are left out."], "caution": "Some of these results are doubtful; see the notes after them.", "values": {"plasma_frequency_eV": 1.0, "rms_fermi_velocity_1e5_m_per_s": 3.47, "resistivity_times_mean_free_path_1e-16_ohm_m2": 213, "lowest_plasma_frequency_eV": 0.64, "highest_plasma_frequency_eV": 1.14, "resistivity_times_mean_free_path_along_best_axis_1e-16_ohm_m2": 176, "resistivity_times_mean_free_path_along_worst_axis_1e-16_ohm_m2": 370}, "structure": {"cell": {"a": 4.82, "c": 7.992}, "sites": [["La", "2a", 0, 0, 0], ["Ag", "2b", "1/3", "2/3", 0.209], ["Sn", "2b", "1/3", "2/3", 0.78]], "relaxed_in": "r²SCAN", "starting_structure": "a calculated one from the Open Quantum Materials Database"}, "ground_state": {"method": "r²SCAN", "program": "dft", "energy_above_hull_meV_per_atom": 0, "magnetic_order": "none"}, "notes_on_the_results": {"notes": ["The plasma frequency is 1.14 eV in the ab plane and 0.64 along c, with a root mean square of 1.00. On their own k-mesh, these sums have 0.086 states per eV and atom at the Fermi level.", "The resistivity times λ is 176 × 10⁻¹⁶ Ω m² in the ab plane and 370 along c, with a harmonic mean of 213.", "In this method it has few carriers, whose number rests on a slight overlap of the bands, so these figures are only rough.", "The remaining notes are on the crystal's structure and ground state.", "Learned potentials relaxed some other structures of this formula and put them higher, and DFT didn't calculate them, so one may still be lower."]}, "run_times": {"this_property": ["r²SCAN single point with band energies, 2 runs (6 atoms, 320 k-points): 18 s (bands at 56 k-points) and 28 s (bands at 120 k-points) on 4 vCPUs (AMD EPYC).", "r²SCAN single point with band energies, 3 runs (6 atoms, 320 k-points): from 15 s to 16 s (both of those: bands at 320 k-points) on 16 vCPUs (AMD EPYC), summing to 46 s.", "BoltzTraP2, band interpolation and Boltzmann transport, 3 runs (6 atoms, 4 bands): from 3 s (56 irreducible k-points) to 3 s (280 irreducible k-points) on 4 vCPUs (Intel Xeon), summing to 9 s.", "Together these used 16 vCPU-minutes."]}}